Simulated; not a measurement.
{"formula": "CsH2PO4", "space_group": "P2_1/m", "property": "relaxed structure and ground state", "method": {"name": "vdW-DF3-opt2", "program": "VASP 6.6.1", "in_general": "The crystal is relaxed with density functional theory in VASP, a plane-wave PAW code, using vdW-DF3-opt2, a nonlocal van der Waals functional, with spin. DFT starts from a learned potential's guess (PET-MAD or PET-OMat) where that lies near the starting structure, and from the starting structure too where the guess goes far. A few collinear magnetic orders are tried wherever a moment survives, and the relaxation keeps the starting symmetry unless such an order lowers it. All this is at 0 K, for perfectly ordered crystals, without zero-point energy, spin–orbit coupling or a Hubbard U. VASP gives the energies, forces and stresses, and our own optimiser moves the atoms and the cell, with the stress corrected for the finite cutoff.", "caveats": ["In the real crystal, the H of each of the shortest hydrogen bonds lies in one of two places at random. Here it lies midway between them."]}, "structure": {"cell": {"a": 4.912, "b": 6.222, "c": 7.82, "beta": 108.53}, "sites": [["Cs", "2e", 0.4733, 0.25, 0.737], ["H", "2a", 0, 0, 0], ["H", "2e", 0.6747, 0.25, 0.3576], ["P", "2e", 0.0275, 0.25, 0.2371], ["O", "2e", 0.3504, 0.25, 0.3233], ["O", "2e", 0.8934, 0.25, 0.3972], ["O", "4f", 0.0881, 0.5449, 0.8769]], "relaxed_in": "vdW-DF3-opt2", "starting_structure": "a calculated one from the Materials Project", "before_relaxation": {"space_group": "P2_1/m", "cell": {"a": 4.949, "b": 6.589, "c": 8.039, "beta": 107.82}, "sites": [["Cs", "2e", 0.4494, 0.25, 0.7318], ["H", "2a", 0, 0, 0], ["H", "2e", 0.6723, 0.25, 0.345], ["P", "2e", 0.0316, 0.25, 0.2298], ["O", "2e", 0.3501, 0.25, 0.318], ["O", "2e", 0.8885, 0.25, 0.3828], ["O", "4f", 0.0796, 0.5555, 0.8802]]}}, "values": {"volume_Å3_per_atom": 14.16, "density_g_per_cm3": 3.37, "formation_energy_eV_per_atom": -1.925, "band_gap_eV": 5.22, "least_direct_gap_eV": 5.34, "magnetic_order": "none"}, "measured": ["Measured at an unlisted temperature, in space group P2_1: a = 4.883 Å, b = 6.372 Å, c = 7.906 Å and β = 107.73° (Itoh et al., Journal of the Physical Society of Japan 52, 2626, 1983; COD 1535907). That crystal had deuterium in place of hydrogen. The relaxed volume is 3.3% smaller. The relaxed crystal is more symmetric than the measured one: its cell's shape differs by strains of up to 1.8%, and its atoms are displaced by up to 0.21 Å."], "notes_on_the_results": {"notes": ["Relaxed CsH₂PO₄: space group P2_1/m, 16 atoms in the primitive cell, 14.16 Å³ per atom, 3.37 g/cm³", "Neighbours: Cs has 13 O at 3.08 to 3.85 Å. H1 has 2 O at 1.21 Å (180° apart). H2 has 1 O at 1.02 Å, and faces 1 O at 1.53 Å (O–H···O 173°). P has 4 O (1 at 1.51, 2 at 1.56 and 1 at 1.59 Å). O1 has 1 P at 1.51 Å and 3 Cs (1 at 3.10 and 2 at 3.30 Å). O2 has 1 H at 1.02 Å, 1 P at 1.59 Å and 4 Cs (1 at 3.22, 2 at 3.58 and 1 at 3.85 Å). O3 has 1 H at 1.21 Å, 1 P at 1.56 Å and 3 Cs (1 at 3.08, 1 at 3.36 and 1 at 3.40 Å). The shortest Cs–P distance is 3.83 Å.", "Formation energy: −1.925 eV per atom, from bcc Cs (space group Im-3m), H₂ molecules, black P (space group Cmce; measured enthalpies start from red P or else from white P, which lies higher) and O₂ molecules.", "Magnetism: no moments survive from a start with parallel spins.", "Band gap (vdW-DF3-opt2): 5.22 eV, indirect, from the zone-boundary point k = (0.5, 0, 0) to Γ. The least direct gap is 5.34 eV, at Γ. Here k is in the reciprocal axes of the conventional cell."]}, "run_times": {"this_calculation": ["The learned potential PET-MAD, first guess at the structure, which DFT may not use (16 atoms): 13 s on 4 vCPUs (Intel Xeon).", "VASP, vdW-DF3-opt2 single point, 2 runs (16 atoms): 34 s (24 k-points, spin-polarised, light settings) and 51 s (90 k-points) on 32 vCPUs.", "The learned potential PET-OMat, finite-difference Hessian to precondition DFT's relaxation (16 atoms): 11 s on 4 vCPUs (Intel Xeon).", "VASP, vdW-DF3-opt2 relaxation (16 atoms, 24 k-points, 3 steps): 77 s on 32 vCPUs (AMD EPYC).", "VASP, vdW-DF3-opt2 single point with band energies (16 atoms, 54 k-points, bands at 111 k-points): 1.7 min on 32 vCPUs (AMD EPYC).", "Together these used 2.4 vCPU-hours."]}}